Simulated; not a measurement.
{"formula": "ScMn2", "space_group": "Cmcm", "property": "relaxed structure and ground state", "method": {"name": "B3LYP", "program": "dft", "in_general": "The crystal is relaxed with density functional theory in a plane-wave PAW code, using B3LYP, a hybrid functional that was fitted to molecules, with a fifth of exact exchange, with spin. DFT starts from a learned potential's guess (PET-MAD or PET-OMat) where that lies near the starting structure, and from the starting structure too where the guess goes far. A few collinear magnetic orders are tried wherever a moment survives, and the relaxation keeps the starting symmetry unless such an order lowers it. All this is at 0 K, for perfectly ordered crystals, without zero-point energy, spin–orbit coupling, a Hubbard U or long-range dispersion forces. Here r²SCAN relaxes each crystal first and searches its magnetic orders. B3LYP then relaxes it again on a coarser k-mesh, and its energy is corrected to the usual mesh by the change that r²SCAN shows between the two. In HSE06, where we tested it, that leaves an error of about 2 meV per atom in an insulator, and up to 20 in a metal. Where both functionals give a crystal no moments and a gap of over 0.15 eV, and r²SCAN shows that the coarser mesh displaces its structure, that is corrected in the same way.", "caveats": ["In a magnetic alloy or element, B3LYP has several states of the d orbitals, and one of lower symmetry may lie below this one. In our tests in HSE06 one did in four of eight such metals, by 0.04 to 0.21 eV per atom."]}, "notes": ["In a magnetic alloy or element, B3LYP has several states of the d orbitals, and one of lower symmetry may lie below this one. In our tests in HSE06 one did in four of eight such metals, by 0.04 to 0.21 eV per atom.", "B3LYP began from r²SCAN's result, and ran on a coarser k-mesh. Its energy is corrected to the usual mesh by the change that r²SCAN shows between the two, which in a metal leaves it uncertain by 5 to 20 meV per atom."], "structure": {"cell": {"a": 5.503, "b": 9.296, "c": 8.758}, "sites": [["Sc", "8f", 0, 0.3283, 0.0654], ["Mn", "4a", 0, 0, 0], ["Mn", "4c", 0, 0.812, 0.25], ["Mn", "8g", 0.2465, 0.5665, 0.25]], "relaxed_in": "B3LYP", "starting_structure": "a calculated one from the Materials Project", "before_relaxation": {"space_group": "P6_3/mmc", "cell": {"a": 5.342, "c": 8.235}, "sites": [["Sc", "4f", "1/3", "2/3", 0.0659], ["Mn", "2a", 0, 0, 0], ["Mn", "6h", 0.829, 0.658, 0.25]]}}, "values": {"volume_Å3_per_atom": 18.67, "density_g_per_cm3": 4.59, "formation_energy_eV_per_atom": -0.062, "band_gap_eV": 0.0, "magnetic_order": "ferrimagnetic", "net_spin_moment_μB_per_formula_unit": 0.03, "largest_atomic_spin_moment_μB": 3.91}, "notes_on_the_results": {"notes": ["Relaxed ScMn₂: space group Cmcm, 12 atoms in the primitive cell, 18.67 Å³ per atom, 4.59 g/cm³", "The crystal began in space group P6_3/mmc with 12 atoms in the primitive cell, and lost some of that symmetry.", "Neighbours: Sc has 12 Mn at 3.05 to 3.24 Å and 4 Sc (1 at 3.23, 2 at 3.32 and 1 at 3.39 Å). Mn1 has 6 Mn (4 at 2.67 and 2 at 2.80 Å) and 6 Sc (2 at 3.10 and 4 at 3.23 Å) [icosahedron]. Mn2 has 6 Mn (2 at 2.65, 2 at 2.75 and 2 at 2.80 Å) and 6 Sc (2 at 3.05 and 4 at 3.19 Å) [icosahedron]. Mn3 has 6 Mn at 2.65 to 2.79 Å and 6 Sc (2 at 3.06, 2 at 3.23 and 2 at 3.24 Å) [icosahedron].", "DFT ends in this structure both from the starting structure and from a learned potential's guess. Those two relaxations were in r²SCAN, from whose result B3LYP went on.", "Formation energy: −0.062 eV per atom, from hcp Sc (space group P6_3/mmc, ferromagnetic in the lowest state that our search found in B3LYP, unlike the real metal) and antiferromagnetic δ-Mn (space group Im-3m, not its usual form).", "Magnetism: ferrimagnetic, with a net moment of 0.03 μB per formula unit (μ₀M = 0.006 T). Its opposed Mn moments are equal, as in an antiferromagnet, and it counts as ferrimagnetic only because no symmetry relates their sites. Spins are opposed in all of the Mn2–Mn3 pairs at 2.65 Å and in all of the Mn1–Mn3 pairs at 2.67 Å. The moments within atomic spheres, whose radii are about 0.4 of each atom's shortest bond and so grow with it, are Mn1 3.90, Mn2 3.91, Mn3 −3.89 μB. This order is the lowest that a search in r²SCAN found from 25 collinear starts.", "r²SCAN had relaxed the crystal to 16.73 Å³ per atom.", "Band gap (B3LYP): none, so it is a metal."]}, "run_times": {"this_calculation": ["r²SCAN single point, 6 runs (12 atoms, spin-polarised): from 20 s (240 k-points, light settings) to 3.2 min (75 k-points) on 4 vCPUs (AMD EPYC), summing to 5.0 min.", "r²SCAN relaxation, 18 runs (spin-polarised): from 9 s (12 atoms, 180 k-points, 3 steps) to 51 s (12 atoms, 245 k-points, 7 steps) on 16 vCPUs (AMD EPYC), summing to 9.5 min.", "r²SCAN single point, 16 runs (12 atoms, spin-polarised): from 10 s to 23 s (both of those: 245 k-points, light settings) on 4 vCPUs (AMD EPYC), summing to 4.1 min.", "r²SCAN single point, 54 runs (spin-polarised): from 6 s to 79 s (both of those: 12 atoms, 245 k-points, light settings) on 16 vCPUs, summing to 16 min.", "B3LYP single point, 2 runs (12 atoms, 75 k-points, spin-polarised): 4.7 to 9.7 min each on 16 vCPUs (AMD EPYC).", "B3LYP relaxation (12 atoms, 75 k-points, spin-polarised, 5 steps): 18 min on 16 vCPUs (AMD EPYC).", "Together these used 16 vCPU-hours."]}}